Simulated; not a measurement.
{"formula": "GaSb", "space_group": "F-43m", "property": "the optical frequencies, with the atoms that move in each", "method": {"name": "lattice dynamics at Γ, starting from the crystal as relaxed in r²SCAN", "program": "our DFT code", "run_in": "r²SCAN", "as_run": ["Our DFT code calculated the vibrations at Γ by perturbation theory in r²SCAN, for the relaxed crystal."], "in_general": "The harmonic frequencies at the zone centre of the primitive cell are calculated in the ground state's own method and magnetic order, for a metal or an insulator. They leave out the longitudinal shift, anharmonicity and the rest of the zone, so they can't show that a crystal is stable. Against 15 or more crystals' measurements, r²SCAN's and HSE06's highest frequency was typically 2 or 3% off, more if soft. Our DFT code gives the force constants, or VASP the forces on displaced atoms, from which our own scripts take them. The scripts impose the crystal's symmetry and the acoustic sum rule, and find the modes."}, "notes": ["Our DFT code calculated the vibrations at Γ by perturbation theory in r²SCAN, for the relaxed crystal."], "values": {"lowest_optical_vibration_at_Γ_in_cm⁻¹": 223, "highest_vibration_at_Γ_without_the_longitudinal_shift_in_cm⁻¹": 223}, "structure": {"cell": {"a": 6.131}, "sites": [["Ga", "4a", 0, 0, 0], ["Sb", "4c", 0.25, 0.25, 0.25]], "relaxed_in": "r²SCAN", "starting_structure": "a calculated one from the Materials Project"}, "notes_on_the_results": {"notes": ["Optical vibrations at Γ in cm⁻¹: 223 (×3). Its kinetic energy is 64% Ga and 36% Sb. In a polar crystal these are the transverse frequencies.", "Each element's frequency in cm⁻¹, if one of its atoms moved in every primitive cell, all in step, with the other atoms held, as a root mean square over sites and directions: Ga 178 and Sb 135. The root mean square of all the frequencies at Γ, with the three acoustic ones as zero, is 158 cm⁻¹."]}, "run_times": {"this_calculation": ["Our DFT code, r²SCAN DFPT Γ-point phonons with their ground state (2 atoms, 9×9×9 k-mesh): 23 s on 4 vCPUs (Intel Xeon)."]}}